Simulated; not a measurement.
{"formula": "TiWMn2", "space_group": "P4/mmm", "property": "relaxed structure and formation energy", "method": {"name": "r²SCAN", "program": "dft", "known_error": "On alloys and other crystals with few anions or none in our tests, it missed measured formation enthalpies by 0.05 eV per atom and volumes by 1.5% on average. Its competing phases and elements may have used any of our builds. Put on one zero, their energies agreed within 0.13 meV per atom in nine of ten, but about one magnetic run in fifty ended in another state."}, "notes": ["A learned potential took the relaxation's first steps, and DFT finished it. No distortion of lower symmetry was looked for, except any that an order of spins or orbitals brings, so the crystal may be unstable against one.", "The values with spin–orbit coupling rest on a further run, with no atom moved. All the others leave it out.", "In our tests the cohesive energies of 22 transition metals missed by 0.4 eV per atom on average, and a compound carries its elements' errors in proportion.", "The states at the Fermi level are averaged over about 0.1 eV.", "The formation energy is relative to ω-Ti (lower in r²SCAN than its usual form), bcc W and antiferromagnetic δ-Mn (lower in r²SCAN than its usual form)."], "values": {"formation_energy_eV_per_atom": -0.053, "energy_above_hull_meV_per_atom": 53, "cohesive_energy_eV_per_atom": 4.83, "band_gap_eV": 0.0, "states_at_fermi_level_per_eV_per_atom": 0.24, "unenhanced_sommerfeld_coefficient_mJ_per_K2_per_mol_of_atoms": 0.57, "density_g_per_cm3": 10.84, "volume_Å3_per_atom": 13.08, "magnetic_order": "none", "formation_energy_with_spin_orbit_eV_per_atom": -0.049, "band_gap_with_spin_orbit_eV": 0.0, "states_at_fermi_level_with_spin_orbit_per_eV_per_atom": 0.23, "dimensions_of_bonding": 3, "is_polar": false, "nearest_neighbours_Å": {"W–Mn": 2.56, "Ti–Mn": 2.59}, "neighbours": {"Ti": "8 Mn at 2.59 Å, 4 Ti at 2.97 Å and 2 W at 2.97 Å", "W": "8 Mn at 2.56 Å, 4 W at 2.97 Å and 2 Ti at 2.97 Å", "Mn": "4 W at 2.56 Å, 4 Ti at 2.59 Å and 6 Mn (1 at 2.92, 4 at 2.97 and 1 at 3.02 Å)"}, "lowest_mixture_of_other_formulas": [{"formula": "TiMn2", "space_group": "P6_3/mmc", "share_of_atoms": 0.7, "formation_energy_eV_per_atom": -0.134, "structure_is_from": "the Materials Project"}, {"formula": "TiW15", "space_group": "Pm-3m", "share_of_atoms": 0.267, "formation_energy_eV_per_atom": -0.043, "structure_is_from": "our own calculations"}, {"formula": "Mn", "share_of_atoms": 0.033}], "energy_above_that_mixture_meV_per_atom": 53}, "structure": {"cell": {"a": 2.968, "c": 5.94}, "sites": [["Ti", "1a", 0, 0, 0], ["W", "1b", 0, 0, 0.5], ["Mn", "2h", 0.5, 0.5, 0.2545]], "relaxed_in": "r²SCAN", "before_relaxation": {"source": "a calculated one from the Open Quantum Materials Database", "space_group": "P4/mmm", "cell": {"a": 2.973, "c": 5.947}, "sites": [["Ti", "1a", 0, 0, 0], ["W", "1b", 0, 0, 0.5], ["Mn", "2h", 0.5, 0.5, 0.2519]]}}, "notes_on_the_results": {"notes": ["The hull is built from a list of measured and predicted phases of these elements, in the same method. Most of those were relaxed by a learned potential and then loosely by DFT, which in a few left the potential's cell as it was. Where a further search of such a phase's structure and magnetic order ended lower and lowers the hull, that result counts.", "Another structure of this formula, one from the Materials Project in space group Fm-3m, lies 27 meV per atom below the crystal. That structure has a formation energy of −0.079 eV per atom and 13.0 Å³ per atom, and is listed with 4 atoms in its primitive cell. On its own mesh of k-points, that structure's gap is zero in r²SCAN.", "No lower state came from starting with parallel or opposed spins.", "Its electrons could fill whole bands, but these overlap the next by at least 1.37 eV."]}, "run_times": {"relaxation_and_ground_state": ["The learned potential PET-OMat, first guess at the structure, which DFT may not use (4 atoms): 10 s on 4 vCPUs (AMD EPYC).", "r²SCAN single point, 16 runs: from 5 s (4 atoms, 576 k-points, spin-polarised, light settings) to 19 s (8 atoms, 256 k-points, spin-polarised, light settings) on 4 vCPUs (AMD EPYC), summing to 3.4 min.", "r²SCAN relaxation (4 atoms, 810 k-points, 6 steps): 11 s on 4 vCPUs (AMD EPYC).", "r²SCAN relaxation (4 atoms, 3,872 k-points, 5 steps): 7 s on 16 vCPUs (AMD EPYC).", "r²SCAN single point (4 atoms, 512 k-points, spin-polarised, light settings): 10 s on 4 vCPUs (AMD EPYC).", "r²SCAN single point with band energies (4 atoms, 800 k-points, bands at 364 k-points): 9 s on 4 vCPUs (AMD EPYC).", "r²SCAN single point with density of states (4 atoms, 2,744 k-points): 16 s on 4 vCPUs (AMD EPYC).", "r²SCAN+SOC single point with density of states (4 atoms, 2,744 k-points): 10 s on 16 vCPUs (AMD EPYC).", "Together these used 22 vCPU-minutes."]}}